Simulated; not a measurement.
{"material": "amorphous Bi₅₅Al₂₃Nb₂₂ oxide", "family": "optical oxide films and glasses", "design": {"base": "Bi", "second": "Nb", "second_percent": 22, "third": "Al", "third_percent": 23, "fourth": null, "fourth_percent": 0}, "nominal_atomic_percent": {"Al": 8.46, "Bi": 20.22, "Nb": 8.09, "O": 63.24}, "method": "One cell of this glass, which learned potentials quenched from the melt and DFT then relaxed. One cell's values scatter about the glass's. Springs kept the hot anions from pairing. So fast a quench leaves more disorder than a real glass has, and the composition may really crystallise or unmix. VASP then calculated the cells in r²SCAN+rVV10 at one k-point, without spin. A cell counts as relaxed if no force is over 0.15 eV/Å. A learned potential proposes how the ions follow a strain or a field, and directions in which it slides are pinned. That can leave one cell's modulus a fifth too high. The moduli are Voigt's averages, an upper bound. Neighbours are counted within 1.32 times the cation's usual distance to its three nearest anions, and their means are over the cations. The mean bond length averages each kind of bond's median. The formation energy is from the elements' crystals and molecules, whose runs had their own cutoff and k-meshes, with no correction. The electrons' responses are plain r²SCAN's. The spectrum is of independent electrons on a finer mesh, with the empty bands raised by HSE06's shift. Tauc's line is fitted where α is 30,000 to 200,000 per cm, and no gap is given where it ends well below the cells' lowest transitions. The index is at 633 nm, from ε∞ in a finite field, with that spectrum's dispersion.", "check_against_measurements": {"summary": "Against measurements on dense films and bulk glasses of oxides and oxynitrides, this method's mean error, and its root-mean-square error in a change, were: density 1% low and 5% (45 cases); Young's modulus 18% low and 21% (29 cases); index 1% high and 3% (34 cases); dielectric constant κ 3% low and 37% (76 cases); Tauc gap 13% low and 23% (31 cases, and 1 with no value). Over amorphous materials of all sorts, they were 1% high and 2% for 50 bond lengths, and 1% high and 13% for 53 coordination numbers. No formation energy or thermal conductivity was compared.", "properties": {"density": {"bar": "met", "least_change_taken_as_resolved": "12%"}, "Young's modulus": {"bar": "missed, with an error in a change of 21% (23% among films), against a bar of 11% and 64% for predicting no change", "least_change_taken_as_resolved": "26%"}, "refractive index": {"bar": "missed, with an error in a change of 4.1% among films, against a bar of 3.5% and 19% for predicting no change", "least_change_taken_as_resolved": "7%"}, "dielectric constant κ": {"bar": "missed, with an error in a change of 37% (45% among films), against a bar of 15% and 90% for predicting no change", "least_change_taken_as_resolved": "57%"}, "Tauc gap": {"bar": "missed, with an error in a change of 23%, against a bar of 9% and 39% for predicting no change", "least_change_taken_as_resolved": "26%"}, "mean bond length": {"bar": "missed, with an error in a change of 2.7% among films, against a bar of 2% and 22% for predicting no change", "least_change_taken_as_resolved": "4%"}, "mean coordination number": {"bar": "missed, with an error in a change of 13% (15% among films), against a bar of 10% and 69% for predicting no change", "least_change_taken_as_resolved": "17%"}}}, "atoms_in_the_cell": {"Al": 8, "Bi": 20, "Nb": 8, "O": 62}, "density_g_per_cm3": 6.632, "youngs_modulus_gpa": 65.743, "mean_coordination": 5.222, "mean_bond_length_angstrom": 2.151, "formation_energy_ev_per_atom": -2.161, "bulk_modulus_gpa": 47.22, "shear_modulus_gpa": 25.925, "failures": [], "structure_from_the_learned_potential": {"cubic_cell_side_angstrom": 11.574, "positions_angstrom": {"Al": [[6.484, 8.65, 10.63], [1.485, 2.937, 0.35], [3.995, 7.233, 9.994], [8.824, 2.742, 8.049], [0.381, 3.155, 8.955], [0.843, 5.021, 6.568], [10.323, 9.653, 4.477], [5.636, 8.837, 5.016]], "Bi": [[3.394, 5.679, 2.066], [8.819, 1.26, 3.926], [4.305, 9.052, 1.561], [9.56, 9.427, 9.557], [2.529, 1.91, 6.874], [6.294, 5.628, 3.576], [6.031, 0.617, 9.747], [3.951, 6.419, 6.55], [11.287, 0.123, 1.367], [5.988, 3.185, 7.166], [3.785, 1.259, 0.984], [2.14, 10.258, 10.558], [7.706, 11.288, 7.047], [0.314, 6.146, 9.942], [5.48, 2.143, 3.981], [11.415, 3.575, 3.163], [7.76, 9.324, 2.375], [9.401, 6.19, 1.191], [7.226, 5.599, 9.91], [0.925, 8.662, 7.082]], "Nb": [[6.6, 3.468, 0.883], [4.596, 9.707, 7.766], [11.126, 0.554, 6.732], [0.666, 8.415, 1.914], [10.103, 6.684, 4.565], [7.692, 7.641, 6.74], [3.87, 3.943, 9.681], [9.84, 3.273, 11.154]], "O": [[4.253, 2.158, 5.626], [6.623, 9.367, 6.388], [1.033, 0.654, 5.674], [1.542, 10.023, 1.113], [9.62, 1.85, 6.712], [11.229, 9.769, 2.962], [0.381, 3.538, 10.734], [8.919, 8.571, 4.245], [6.358, 3.887, 4.813], [5.534, 11.42, 7.57], [5.61, 9.529, 9.363], [8.908, 6.405, 6.07], [10.228, 4.168, 1.39], [1.47, 3.708, 1.924], [3.818, 11.443, 11.007], [5.74, 1.79, 0.268], [7.426, 1.63, 8.249], [9.954, 11.227, 5.176], [8.166, 8.147, 10.542], [11.154, 7.099, 2.929], [3.197, 3.012, 11.449], [6.968, 1.001, 5.027], [9.006, 5.701, 3.437], [11.137, 10.51, 7.638], [1.829, 6.49, 6.742], [11.172, 1.497, 2.938], [6.3, 7.198, 5.19], [3.297, 8.524, 11.024], [0.412, 1.597, 8.099], [5.157, 4.081, 1.976], [6.729, 6.808, 7.989], [1.431, 1.182, 0.546], [8.07, 10.881, 9.215], [4.961, 7.113, 1.771], [11.301, 5.452, 5.268], [7.499, 2.68, 2.273], [11.147, 8.397, 5.462], [5.653, 7.101, 10.515], [1.653, 3.591, 6.017], [4.139, 8.93, 5.94], [2.237, 3.293, 8.917], [5.562, 4.304, 10.66], [9.92, 5.436, 10.675], [5.9, 9.495, 3.43], [4.803, 2.302, 8.964], [8.002, 3.179, 10.942], [11.438, 7.832, 8.708], [3.018, 10.407, 8.303], [8.516, 11.236, 2.588], [6.191, 9.501, 0.583], [4.132, 5.698, 4.027], [11.559, 7.79, 0.323], [10.092, 2.931, 9.236], [3.137, 5.699, 10.167], [0.129, 4.765, 8.172], [4.531, 4.742, 7.981], [10.149, 1.62, 0.225], [7.475, 5.282, 0.856], [7.797, 4.173, 7.992], [8.875, 8.742, 7.682], [2.301, 7.678, 2.4], [3.902, 7.764, 8.301]]}}, "structure_relaxed_by_dft": {"cubic_cell_side_angstrom": 11.535, "positions_angstrom": {"Al": [[6.462, 8.626, 10.576], [1.471, 2.933, 0.37], [3.965, 7.205, 9.95], [8.826, 2.748, 8.005], [0.389, 3.126, 8.927], [0.834, 4.975, 6.536], [10.268, 9.618, 4.461], [5.596, 8.849, 4.981]], "Bi": [[3.4, 5.603, 2.063], [8.798, 1.294, 3.93], [4.253, 9.003, 1.539], [9.572, 9.395, 9.506], [2.541, 1.877, 6.897], [6.304, 5.632, 3.537], [6.025, 0.62, 9.72], [3.962, 6.398, 6.507], [11.23, 0.089, 1.399], [5.988, 3.227, 7.13], [3.743, 1.231, 0.988], [2.096, 10.235, 10.506], [7.685, 11.272, 7.016], [0.331, 6.109, 9.921], [5.471, 2.172, 3.975], [11.376, 3.577, 3.195], [7.716, 9.304, 2.34], [9.38, 6.206, 1.175], [7.244, 5.588, 9.864], [0.965, 8.616, 7.031]], "Nb": [[6.592, 3.436, 0.873], [4.559, 9.698, 7.725], [11.113, 0.517, 6.711], [0.665, 8.366, 1.898], [10.042, 6.666, 4.561], [7.643, 7.63, 6.706], [3.865, 3.924, 9.662], [9.807, 3.27, 11.123]], "O": [[4.271, 2.326, 5.667], [6.566, 9.352, 6.373], [1.076, 0.53, 5.679], [1.551, 9.994, 1.136], [9.622, 1.858, 6.668], [11.186, 9.728, 2.953], [0.386, 3.542, 10.703], [8.859, 8.54, 4.248], [6.443, 3.873, 4.802], [5.48, 11.413, 7.539], [5.599, 9.516, 9.312], [8.839, 6.361, 6.043], [10.237, 4.194, 1.373], [1.489, 3.705, 1.948], [3.807, 11.397, 10.939], [5.72, 1.753, 0.285], [7.413, 1.651, 8.191], [9.912, 11.186, 5.171], [8.143, 8.1, 10.498], [11.091, 7.059, 2.889], [3.175, 3.021, 11.425], [6.936, 0.967, 5.026], [8.946, 5.695, 3.406], [11.09, 10.438, 7.637], [1.819, 6.447, 6.688], [11.154, 1.464, 2.992], [6.268, 7.211, 5.142], [3.268, 8.495, 10.982], [0.424, 1.556, 8.089], [5.132, 4.015, 1.997], [6.673, 6.792, 7.948], [1.419, 1.176, 0.552], [8.07, 10.874, 9.207], [4.98, 7.07, 1.811], [11.251, 5.421, 5.24], [7.478, 2.637, 2.28], [11.097, 8.349, 5.423], [5.618, 7.085, 10.484], [1.572, 3.508, 5.974], [4.088, 8.94, 5.898], [2.231, 3.259, 8.861], [5.538, 4.279, 10.64], [9.848, 5.411, 10.613], [5.862, 9.53, 3.404], [4.762, 2.3, 8.919], [7.963, 3.153, 10.888], [11.433, 7.806, 8.672], [2.966, 10.384, 8.273], [8.537, 11.208, 2.565], [6.167, 9.487, 0.564], [4.116, 5.632, 4.047], [11.533, 7.767, 0.283], [10.079, 2.879, 9.217], [3.088, 5.686, 10.14], [0.123, 4.733, 8.141], [4.512, 4.764, 7.975], [10.112, 1.645, 0.294], [7.446, 5.242, 0.866], [7.838, 4.205, 7.99], [8.843, 8.725, 7.627], [2.297, 7.63, 2.394], [3.859, 7.76, 8.264]]}}, "run_times": ["melt and quench on the learned potential PET-MAD-S 1.6 (with VASP's single points, to correct its pressure), 6 runs (98 to 103 atoms): 9,681 to 13,888 s each on 4 vCPUs (AMD EPYC).", "r²SCAN+rVV10 relaxation in VASP, 6 runs (98 to 103 atoms): 488 to 1,853 s each on 16 vCPUs (AMD EPYC, Intel Xeon).", "r²SCAN response to a field in VASP, 4 runs (98 to 103 atoms): 2,081 to 6,358 s each on 16 vCPUs (AMD EPYC, Intel Xeon).", "r²SCAN response to a field in VASP (again, by damped steps, as the Born charges had missed their sum rule), 3 runs (98 to 103 atoms): 3,290 to 6,647 s each on 16 vCPUs (AMD EPYC).", "r²SCAN+rVV10 force constants in VASP, 3 runs (98 to 103 atoms): 727 to 947 s each on 16 vCPUs (AMD EPYC).", "r²SCAN+rVV10 elastic constants in VASP, 6 runs (98 to 103 atoms): 928 to 1,871 s each on 16 vCPUs (AMD EPYC).", "HSE06 levels in VASP, 4 runs (98 to 103 atoms): 240 to 405 s each on 16 vCPUs (AMD EPYC).", "r²SCAN optical spectrum in VASP, 4 runs (98 to 103 atoms): 1,007 to 2,034 s each on 16 vCPUs (AMD EPYC, Intel Xeon).", "r²SCAN response to a field in VASP (again, by damped steps, as the Born charges had missed their sum rule), with no result: 3,440 s on 16 vCPUs (AMD EPYC)."]}